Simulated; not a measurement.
{"formula": "Ag2Mo3O9(SeO3)", "space_group": "P2_1/c", "property": "band gap", "method": {"name": "HSE06, without phonons or spin–orbit coupling, but for the values that name the coupling", "program": "dft", "known_error": "In our tests on 25 oxides of early transition metals to which it gave 2 to 4 eV, HSE06 missed the measured gap, mostly an edge of absorption, by 0.4 eV on average, and was usually too wide."}, "notes": ["Whether the gap is direct is left open, since the calculated cell is nearly 6 copies of a smaller one, whose bands it folds together."], "structure": {"cell": {"a": 7.346, "b": 11.058, "c": 13.04, "beta": 108.07}, "sites": [["Ag", "4e", 0.2173, 0.1016, 0.3083], ["Ag", "4e", 0.2542, 0.0715, 0.8183], ["Mo", "4e", 0.2045, 0.2471, 0.0573], ["Mo", "4e", 0.2038, 0.582, 0.0717], ["Mo", "4e", 0.2126, 0.5826, 0.5598], ["Se", "4e", 0.1544, 0.693, 0.8088], ["O", "4e", 0.0728, 0.2316, 0.6891], ["O", "4e", 0.087, 0.5952, 0.7014], ["O", "4e", 0.1137, 0.0801, 0.0545], ["O", "4e", 0.1238, 0.7482, 0.5388], ["O", "4e", 0.1335, 0.0828, 0.533], ["O", "4e", 0.1288, 0.5828, 0.1858], ["O", "4e", 0.2177, 0.5873, 0.9095], ["O", "4e", 0.2688, 0.235, 0.9405], ["O", "4e", 0.2844, 0.575, 0.4466], ["O", "4e", 0.4158, 0.2447, 0.1567], ["O", "4e", 0.4268, 0.5815, 0.6599], ["O", "4e", 0.4457, 0.5836, 0.125]], "relaxed_in": "r²SCAN", "starting_structure": "a calculated one from the Materials Project"}, "values": {"band_gap_eV": 2.74, "gap_type": null, "least_direct_gap_eV": null, "band_gap_with_spin_orbit_eV": 2.71}, "ground_state": {"method": "r²SCAN", "program": "dft", "energy_above_hull_meV_per_atom": 5, "band_gap_eV": 1.73, "magnetic_order": "none"}, "notes_on_the_results": {"notes": ["The gap with spin–orbit coupling is HSE06's, less the 0.03 eV that the coupling takes from the gap in r²SCAN on this structure."]}, "run_times": {"this_property": ["HSE06 single point with band energies (72 atoms, 6 k-points, bands at 7 k-points): 69 s on 32 vCPUs (AMD EPYC).", "r²SCAN+SOC single point with band energies (72 atoms, 12 k-points, with a search for the band edges over many further k-points): 2.1 min on 16 vCPUs (AMD EPYC).", "Together these used 71 vCPU-minutes.", "Of these, the runs added for a study of the band edges with spin–orbit coupling (methods run: r²SCAN+SOC) used 34 vCPU-minutes.", "A calculation may also rest on runs that weren't added for it."]}}